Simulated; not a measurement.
{"formula": "Ca2Co3O8", "space_group": "P-1", "property": "surface energy and band edges", "of": {"face": "(0 1 0)", "termination": "O, with O at 0.47 Å and Ca at 0.66 Å beneath it as cut"}, "method": {"name": "r²SCAN+U (U = 2.3 eV on Co) on a slab", "program": "dft", "known_error": "Magnets with a gap are untested, and on ten faces of other crystals ionisation energies were on average 0.8 eV too low in r²SCAN and 0.4 eV off in HSE06, and up to 1.7 and 1.1 too low. No slab in those tests had a U."}, "notes": ["The slab was started in the crystal's magnetic order, and no other was tried at the face.", "The band edges are the crystal's own, and leave out the face's states in the gap.", "The moments are sizes, for each element's outermost atoms, however deep those lie. Each is within a sphere whose radius is about 0.4 of its atom's shortest bond, so a change in that bond at the face changes the value by that alone.", "The slab is bare and stoichiometric. A learned potential (PET-OMat) chose its cut and starting positions, from which r²SCAN+U relaxed it, with its middle held. A reconstruction may have been missed.", "The remaining notes are on the crystal's structure and ground state.", "In our tests on oxides, the gap in r²SCAN with a U missed measured ones by 0.5 eV on average, and was about as often too wide as too narrow.", "r²SCAN+U can choose the wrong magnetic order, or give one to a crystal that really has none.", "With a U, an order of the d orbitals can distort a crystal far more than it really does."], "caution": "Some of these results are doubtful; see the notes after them.", "structure": {"cell": {"a": 4.899, "b": 5.729, "c": 6.114, "alpha": 116.89, "beta": 107.35, "gamma": 90.07}, "sites": [["Ca", "2i", 0.1725, 0.7216, 0.4505], ["Co", "1a", 0, 0, 0], ["Co", "2i", 0.4951, 0.2559, 0.0006], ["O", "2i", 0.1059, 0.6824, 0.8093], ["O", "2i", 0.1153, 0.1237, 0.8021], ["O", "2i", 0.4036, 0.0887, 0.1924], ["O", "2i", 0.4644, 0.5895, 0.2052]], "relaxed_in": "r²SCAN+U (U = 2.3 eV on Co)", "starting_structure": "a calculated one from the Materials Project", "slab": {"atoms": 52, "thickness_A": 20.2, "surface_cell": {"a": 4.9, "b": 6.11, "gamma": 107.3}}}, "values": {"surface_energy_J_per_m2": 1.07, "ionisation_energy_eV": 5.72, "electron_affinity_eV": 4.19, "gap_at_face_eV": 1.19, "filled_surface_states_above_valence_top_eV": 0.14, "empty_surface_states_below_conduction_bottom_eV": 0.2, "tensile_surface_stress_averaged_over_directions_N_per_m": 0.9, "outer_atoms_move_out_from_slab_middle_A": {"O": -0.23}, "moment_within_spheres_of_topmost_atoms_μB": {"Co": 0.63}, "their_moment_within_spheres_in_the_crystal_μB": {"Co": 0.84}}, "ground_state": {"method": "r²SCAN+U", "program": "dft", "energy_above_hull_meV_per_atom": 40, "magnetic_order": "ferrimagnetic", "kind_of_order_is_decided_in_this_method": false}, "notes_on_the_results": {"notes": ["A calculation of the band edges in HSE06 failed.", "The cut breaks 7.0 Ca–O (2.26 Å) and 7.0 Co–O (1.78 to 1.79 Å) bonds per nm², for the two new faces together.", "In the slab's middle, the orbitals that have a U started from the crystal's own filling. Near its faces they went on from a thinner slab's, which had started from that too. The free atoms were slightly shaken. Some or all of the outer Co ions ended in another filling than the crystal's. The outer ions' other fillings weren't searched, and one may lie lower.", "The remaining notes are on the crystal's structure and ground state.", "The crystal's relaxation began in space group C2/m with 13 atoms in the primitive cell, and didn't keep that symmetry.", "Learned potentials relaxed some other structures of this formula and put them higher, and DFT didn't calculate them, so one may still be lower.", "The magnetic order is undecided, since the lowest states are too close to rank with confidence."]}, "run_times": {"this_property": ["The learned potential PET-OMat, first guess at the structure, which DFT may not use (13 atoms): 11 s on 4 vCPUs (AMD EPYC).", "The learned potential PET-OMat, screening and relaxations of candidate slabs, 4 runs: from 1.8 min (at most 96 atoms, 1 face) to 8.1 min (at most 96 atoms, 17 faces) on 16 vCPUs (AMD EPYC), summing to 14 min.", "r²SCAN+U relaxation in a fixed cell, 9 runs (spin-polarised): from 23 s (13 atoms, 100 k-points, 7 steps) to 3.8 min (52 atoms, 12 k-points, cell with vacuum, 6 steps) on 16 vCPUs (AMD EPYC), summing to 14 min.", "r²SCAN+U single point, 12 runs (spin-polarised): from 13 s (13 atoms, 100 k-points) to 1.7 min (52 atoms, 20 k-points, cell with vacuum) on 16 vCPUs (AMD EPYC), summing to 8.9 min.", "r²SCAN+U single point with band energies, 3 runs (20 k-points, spin-polarised, cell with vacuum): from 2.5 min (52 atoms, bands at 29 k-points) to 4.0 min (65 atoms, bands at 29 k-points) on 16 vCPUs (AMD EPYC), summing to 9.2 min.", "r²SCAN+U single point with band energies (13 atoms, 60 k-points, bands at 1 k-point, spin-polarised): 23 s on 4 vCPUs (AMD EPYC).", "HSE06 single point with band energies (13 atoms, 60 k-points, bands at 4 k-points, spin-polarised): 73 s on 16 vCPUs (AMD EPYC).", "HSE06 single point, with its SCF unconverged, 4 runs (39 atoms, 6 k-points, spin-polarised, cell with vacuum): 2.7 to 13 min each on 16 vCPUs (AMD EPYC), summing to 29 min.", "HSE06 single point (39 atoms, 9 k-points, spin-polarised, cell with vacuum): 37 min on 16 vCPUs (AMD EPYC).", "Together these used 30 vCPU-hours.", "These runs were for 3 cuts of its faces together."]}}